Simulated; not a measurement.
{"formula": "Ta2W4Mo", "space_group": "R-3m", "property": "orbital make-up of the electronic states", "method": {"name": "r²SCAN, with Löwdin's projections of the states", "program": "our DFT code", "known_error": "In our tests on 61 crystals, our DFT code and VASP agreed within 0.05 eV on a centre and 1 point on a share nine times in ten, but another choice of orbitals often changes a share by 10 to 60% of itself, and typically moves a centre by 0.1 eV, or by 0.3 for an early metal's d and 0.7 for a metal's p."}, "notes": ["Our DFT code projects the states on free atoms' orbitals, made orthogonal by Löwdin's method, and our own script averages over energy, so counts and shares are approximate.", "A shell's centre is the mean energy of the middle 80% of its filled states, over all its element's atoms, and its marks are the means around their 10% and 90% points. Its count includes its share of the bonds, so a formally empty shell has one too.", "Energies are from the Fermi level, and states are counted down to −17 eV. A shell may have gaps between its marks, so its centre is a mean and needn't be a level. Weight in a distant band can pull a mark far out, and the centre too.", "Densities of states are of both spins, and are converged to about 5%, except beside narrow peaks and in dips. Those at the Fermi level are averaged over about 0.1 eV, so beside a steep edge they take in its tail.", "The rest of the states lies in shells that aren't named, such as most elements' outer s, or in no orbital, as between the atoms. Most metals' empty p shells aren't projected on, so their neighbours' counts and shares take in part of that weight.", "These states are calculated without spin–orbit coupling, which would split Ta 5d and W 5d."], "values": {"filled_shells": {"Ta 5d": {"electrons_per_atom": 3.9, "centre_eV": -2.45, "lower_mark_eV": -4.7, "upper_mark_eV": -0.8}, "W 5d": {"electrons_per_atom": 4.9, "centre_eV": -2.65, "lower_mark_eV": -4.8, "upper_mark_eV": -0.9}, "Mo 4d": {"electrons_per_atom": 5.3, "centre_eV": -2.36, "lower_mark_eV": -4.5, "upper_mark_eV": -0.9}}, "states_at_the_fermi_level_per_eV_per_atom": 0.37, "mean_states_per_eV_per_atom_in_ranges_from_the_fermi_level": {"−1.5 to 0 eV": 0.96, "−0.3 to 0 eV": 0.38, "0 to 0.3 eV": 0.36, "0 to 1.5 eV": 0.46}, "shares_at_the_fermi_level_percent": {"W 5d": 44, "Ta 5d": 22, "Mo 4d": 10, "the rest": 23}, "states_at_the_fermi_level_per_eV_per_atom_of_its_element": {"Ta 5d": 0.29, "W 5d": 0.29, "Mo 4d": 0.27}}, "structure": {"cell": {"a": 4.506, "c": 19.544}, "sites": [["Ta", "6c", 0, 0, 0.2864], ["W", "6c", 0, 0, 0.1413], ["W", "6c", 0, 0, 0.4314], ["Mo", "3a", 0, 0, 0]], "relaxed_in": "r²SCAN", "starting_structure": "a calculated one from the Alexandria database"}, "ground_state": {"method": "r²SCAN", "program": "our DFT code", "energy_above_hull_meV_per_atom": 0, "magnetic_order": "none"}, "notes_on_the_results": {"notes": ["Within 1.5 eV of the Fermi level the density of states, per eV and atom and averaged over about 0.1 eV, is highest (1.61) at −1.35 eV. Within 1.5 eV of the Fermi level it is lowest (0.34) at +0.60 eV."]}, "run_times": {"this_property": ["Our DFT code, r²SCAN single point with density of states (7 atoms, 9×9×9 k-mesh, 17×17×17 k-mesh for the density of states): 21 s on 16 vCPUs (AMD EPYC)."]}}